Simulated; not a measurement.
{"material": "amorphous Ta₀.₇Ga₀.₃O₂.₂ on GaN", "family": "amorphous insulators on GaN and silicon carbide", "design": {"channel": "GaN", "host": "Ta", "guest": "Ga", "share": 0.3, "nitrogen": 0}, "what": "band alignment of amorphous Ta₀.₇Ga₀.₃O₂.₂ on GaN(0001)", "method": "The line-up is the mean of 10 stacks in r²SCAN, and the insulator's edges are the median of 6 vibrating cells in dielectric-dependent PBE0. All were quenched with the learned potential PET-MAD. The channel's edges are HSE06's, with spin–orbit coupling. The code is our DFT code, but for the channel's lattice and spin–orbit shift and the permittivity, which are VASP's. The interfaces are abrupt, with no interlayer. A stack has a gap if r²SCAN gives it over 0.3 eV at its one k-point. The others are averaged in, and the barriers are unsound if they are the majority. The optical permittivity is from r²SCAN in VASP.", "check_against_measurements": {"summary": "Barriers for holes were compared with 18 photoemission values from three groups, mostly of simple oxides on GaN. A change of insulator within one group's values was 0.63 eV off, against 1.03 eV for predicting no change, but among the metal oxides alone it was hardly better than predicting no change. Barriers for electrons failed the same check (1.6 eV off, no better than no change), and oxynitrides, the interface's own dipole and the other properties are unchecked.", "properties": {"barrier for holes": {"bar": "missed, with an error in a change of 0.63 eV, where 0.5 was allowed and predicting no change gives 1.03", "least_change_taken_as_resolved": "0.65 eV"}}, "failed": {"barrier for electrons": "an error in a change of 1.63 eV, against a bar of 0.50 and 1.60 for predicting no change"}}, "known_limit": "Against 12 measured cases on GaN and SiC, ten of this method's conduction edges were within about 0.8 eV, as often high as low. MgO's was about 3 eV too low, and that of an oxide of Al and Ti 1.5 eV too high. So a change in the barrier for electrons between insulators was no better than predicting none.", "caveats": ["By our own rule, a cell is partly crystallised if its cations' strongest Bragg peak is over half a perfect crystal's. Glassy ones have 0.15 to 0.4 of it, and some lie between.", "The hybrid's gaps of these glasses can miss those of real films by about 2 eV either way. Silica's is 9.9 eV against a measured 8.9 (Afanas'ev and Stesmans, 2000), and MgO's barriers on GaN are 2.3 eV for holes and 0.1 for electrons, against a measured 1.2 and 2.8 (Supardan and colleagues, 2019)."], "against_photoemission": "This very pair wasn't compared. In the check's Ta₂O₅ on GaN, the insulator's conduction edge over the channel's valence edge is 0.78 eV above one group's measured value, and the barrier for holes is 0.44 eV above one group's measured value. This design may miss by another amount.", "percent_of_stacks_with_a_gap": 100.0, "channel_gap_ev": 3.154, "values": {"electron_barrier_ev": 1.529, "hole_barrier_ev": 1.371, "insulator_gap_ev": 6.054, "density_g_cm3": 6.275, "optical_permittivity": 3.552}, "standard_errors_of_sampling": {"electron_barrier_ev": 0.096, "hole_barrier_ev": 0.077, "insulator_gap_ev": 0.101, "density_g_cm3": 0.144, "optical_permittivity": 0.062}, "partly_crystallised_but_counted_with_the_rest": {"stacks": "0 of 10", "cells_of_the_glass": "0 of 6"}, "definitions": "The barrier for holes is the channel's valence edge less the insulator's, and that for electrons is the insulator's conduction edge less the channel's. By our own rule, the glass's valence edge passes over one filled level for every 20 anions, which in oxides usually puts it 0.2 to 0.7 eV under the highest, and with nitrogen can put it further. Its conduction edge passes over up to as many empty levels that are spread over fewer than ten atoms.", "run_times": ["r²SCAN and HSE06 on the channel's crystal in our DFT code (4 atoms): 11 s on 16 vCPUs (Intel Xeon).", "melt, quench and vibrations of the glass with PET-MAD, 6 runs (96 atoms): 1,334 to 1,470 s each on 4 vCPUs (AMD EPYC).", "r²SCAN relaxation of the glass in our DFT code, 6 runs (96 atoms): 262 to 1,346 s each on 16 vCPUs (Intel Xeon).", "levels of the glass in our DFT code, once with HSE06 and twice with dielectric-dependent PBE0, 6 runs (96 atoms): 199 to 404 s each on 16 vCPUs (AMD EPYC).", "melt and quench of the insulator on the channel with PET-MAD, 10 runs (286 atoms): 1,028 to 1,871 s each on 16 vCPUs (AMD EPYC, Intel Xeon).", "r²SCAN relaxation of the stack in our DFT code, 10 runs (376 atoms): 336 to 898 s each on 16 vCPUs (AMD EPYC, Intel Xeon)."]}